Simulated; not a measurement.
{"formula": "CdGa2I6", "space_group": "R3", "property": "one free layer's structure and bands, and the energy to peel it off the crystal", "method": {"name": "r²SCAN+rVV10, with HSE06 for the gap that is marked so", "program": "dft", "known_error": "In our tests its exfoliation energies lay within the wide scatter of measurements for three crystals and 35% under the one measurement for a fourth, the gaps of 11 monolayers were on average a fifth narrower than tunnelling spectra give on a substrate (which itself narrows them), and the ionisation energies of three dichalcogenides were within 0.15 eV of the usual values on a substrate, so that with the narrow gaps their affinities came out 0.4 to 0.6 eV too large, while wide-gap BN's ionisation energy was 1.5 eV too small. Those tests were all without HSE06."}, "notes": ["The layer's other figures leave out spin–orbit coupling.", "The shortest contact between the crystal's layers is I–I.", "The layer was relaxed with about 14 Å of vacuum between its images, keeping its symmetry, and wasn't tested for distortions or unstable vibrations. Its cell is converged to about 0.3% by its stress, with any steps made between relaxations in fixed cells.", "The space group and the ground state are the bulk crystal's, as are the sizes of the errors in the later notes, though their warnings about the method hold for the layer too.", "The remaining notes are on the crystal's structure and ground state.", "The gap of a halide in r²SCAN+rVV10 is typically 25 to 35% too narrow, by our tests."], "caution": "Some of these results are doubtful; see the notes after them.", "structure": {"free_layer": {"layer_group_in_its_standard_setting": "p312", "cell": {"a": 7.25, "b": 7.25, "gamma": 120.0}, "columns": ["element", "x", "y", "height_Å"], "atoms": [["Cd", 0.0, 0.0, 0.0], ["Ga", 0.3333, 0.6667, -1.178], ["Ga", 0.3333, 0.6667, 1.178], ["I", 0.3188, 0.3186, -1.996], ["I", 0.6814, 0.0002, -1.996], ["I", 0.9998, 0.6812, -1.996], ["I", 0.3188, 0.0002, 1.996], ["I", 0.6814, 0.6812, 1.996], ["I", 0.9998, 0.3186, 1.996]], "relaxed_in": "r²SCAN+rVV10"}, "bulk_crystal": {"cell": {"a": 7.231, "c": 22.468}, "sites": [["Cd", "3a", 0, 0, 0], ["Ga", "3a", 0, 0, 0.2802], ["Ga", "3a", 0, 0, 0.3852], ["I", "9b", -0.0042, 0.6781, 0.9115], ["I", "9b", -0.0021, 0.3189, 0.0884]], "relaxed_in": "r²SCAN+rVV10", "starting_structure": "a guess, made by putting other elements into another crystal's structure, and relaxing or resizing it with learned potentials"}}, "values": {"exfoliation_energy_meV_per_Å2": 12.4, "exfoliation_energy_meV_per_atom": 62, "layer_band_gap_eV": 2.45, "layer_gap_is_direct": false, "layer_least_direct_gap_eV": 2.71, "layer_valence_top_at": "M", "layer_conduction_bottom_at": "Γ", "layer_band_gap_hse06_eV": 2.9, "layer_band_gap_with_spin_orbit_eV": 2.36, "layer_ionisation_energy_eV": 6.25, "layer_electron_affinity_eV": 3.79, "layer_magnetic_order": "none", "layer_thickness_between_outermost_nuclei_Å": 3.99, "layer_strain_when_freed_percent": 0.3, "layer_spacing_in_the_crystal_Å": 7.49, "shortest_contact_between_layers_Å": 4.22}, "ground_state": {"method": "r²SCAN+rVV10", "program": "dft", "energy_above_hull_meV_per_atom": 0, "magnetic_order": "none"}, "notes_on_the_results": {"notes": ["Where the edges lie is less sure than the gap, since other valleys may come close.", "In HSE06, by the DFT code, at the same positions and without spin–orbit coupling, the layer's gap is 2.90 eV, indirect by 0.31 eV. The crystal's gap in HSE06 is 2.52 eV.", "In the DFT code's r²SCAN+rVV10, the layer's gap is 2.36 eV with spin–orbit coupling and 2.45 eV without."]}, "run_times": {"this_property": ["r²SCAN+rVV10 single point, 9 runs (9 atoms): from 20 s to 53 s (both of those: 4×4×4 k-mesh) on 4 vCPUs (Intel Xeon), summing to 4.4 min.", "r²SCAN+rVV10 relaxation in a fixed cell, 3 runs (9 atoms, 16 k-points, cell with vacuum, 4 steps): 30 to 34 s each on 4 vCPUs (Intel Xeon), summing to 94 s.", "r²SCAN+rVV10 single point with band energies, 4 runs (9 atoms, cell with vacuum): from 13 s (12 k-points, bands at 38 k-points) to 28 s (16 k-points, bands at 38 k-points) on 16 vCPUs, summing to 83 s.", "HSE06 single point with band energies (9 atoms, 12 k-points, bands at 2 k-points, cell with vacuum): 44 s on 32 vCPUs (Intel Xeon).", "HSE06 single point with band energies (9 atoms, 25 k-points, bands at 4 k-points): 67 s on 16 vCPUs (Intel Xeon).", "r²SCAN+rVV10+SOC single point with band energies (9 atoms, 12 k-points, bands at 9 k-points, cell with vacuum): 16 s on 16 vCPUs (AMD EPYC).", "Together these used 92 vCPU-minutes."]}}